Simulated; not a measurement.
{"formula": "Ti2MnCo3", "space_group": "Cmmm", "property": "electric field gradients and quadrupole couplings", "method": {"name": "r²SCAN", "program": "dft", "known_error": "In our tests on 74 crystals, none a known magnet or with a U, 83 quadrupole couplings lay typically 10% from the measured ones, but small ones can be far off, and in four salts with nearly degenerate d orbitals Fe's Mössbauer splittings were mostly 1.6 to 3 times too large."}, "notes": ["The gradients are for atoms at rest. Vzz is the tensor's principal value of largest size. A coupling is the size of eQVzz/h, for the isotope's tabulated quadrupole moment Q (Stone, IAEA, INDC(NDS)-0833, 2021). A site's number counts its element's sites in the structure's order.", "The gradients are those of the magnetic state, whose order, uneven filling of the orbitals or slight distortion can give a site a gradient or an asymmetry that the structure's symmetry forbids. Where it makes a site's atoms differ, the largest is given. An NQR line leaves out the hyperfine field of that order, which would split it.", "The remaining notes are on the crystal's structure and ground state.", "r²SCAN puts the magnetic metals Cr, Fe and Co too low in energy beside many of their compounds, so one that has been made can seem unstable, most of all where that element is among its competing phases.", "r²SCAN can give a metal moments that are too large, or that the real one lacks, and can choose the wrong order."], "caution": "Some of these results are doubtful; see the notes after them.", "values": {"sites": {"Ti": {"Vzz_1e21_V_per_m2": 0.17, "asymmetry": 0.6, "isotope": "49Ti", "quadrupole_coupling_size_MHz": 0.994, "highest_NQR_line_MHz": 0.205}, "Mn": {"Vzz_1e21_V_per_m2": 0.61, "asymmetry": 0.73, "isotope": "55Mn", "quadrupole_coupling_size_MHz": 4.88, "highest_NQR_line_MHz": 1.35}, "Co1": {"Vzz_1e21_V_per_m2": 3.87, "asymmetry": 0.85, "Vzz_axis": "along b", "isotope": "59Co", "quadrupole_coupling_size_MHz": 39.3, "highest_NQR_line_MHz": 7.75}, "Co2": {"Vzz_1e21_V_per_m2": -1.94, "asymmetry": 0.29, "Vzz_axis": "along b", "isotope": "59Co", "quadrupole_coupling_size_MHz": 19.7, "highest_NQR_line_MHz": 4.19}}}, "structure": {"cell": {"a": 4.137, "b": 12.427, "c": 2.987}, "sites": [["Ti", "4i", 0, 0.3368, 0], ["Mn", "2a", 0, 0, 0], ["Co", "2c", 0.5, 0, 0.5], ["Co", "4j", 0, 0.1685, 0.5]], "relaxed_in": "r²SCAN", "starting_structure": "a calculated one from the Alexandria database"}, "ground_state": {"method": "r²SCAN", "program": "dft", "energy_above_hull_meV_per_atom": 6, "magnetic_order": "ferromagnetic"}, "notes_on_the_results": {"notes": ["By Löwdin's projections, Co1's d orbitals hold 7.85 electrons, and dxy + dx²−y² − (dxz + dyz)/2 − dz² is +0.03, with z along the axis of Vzz; Co2's d orbitals hold 7.82 electrons, and dxy + dx²−y² − (dxz + dyz)/2 − dz² is −0.02, with z along the axis of Vzz. These counts move charge from anions to cations, so they compare only between sites with like neighbours, and to about 0.03 electron. A positive imbalance makes Vzz more positive, but uneven p orbitals, which aren't counted, often outweigh it.", "At Ti and Mn, a coarser mesh of k-points may change the gradient by up to a quarter, or by 0.04 × 10²¹ V/m² where it is small.", "Where the asymmetry is near 1, Vzz's sign and axis say little.", "The remaining notes are on the crystal's structure and ground state.", "The crystal lies 6 meV per atom above another structure of this formula, one built by analogy with a form of Ti₂Co₃Ga, in space group P-3m1."]}, "run_times": {"this_property": ["r²SCAN single point with electric field gradients, 2 runs (6 atoms, spin-polarised): 47 s (2,250 k-points) and 1.7 min (5,100 k-points) on 16 vCPUs (AMD EPYC).", "r²SCAN single point (6 atoms, 1,056 k-points, spin-polarised): 84 s on 4 vCPUs (AMD EPYC).", "Together these used 46 vCPU-minutes."]}}